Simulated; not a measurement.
{"formula": "Cs2Hg3S4", "space_group": "Ibam", "property": "relaxed structure and ground state", "method": {"name": "PBE", "program": "VASP 6.6.1", "in_general": "The crystal is relaxed with density functional theory in VASP, a plane-wave PAW code, using PBE, a GGA functional, with spin. DFT starts from a learned potential's guess (PET-MAD or PET-OMat) where that lies near the starting structure, and from the starting structure too where the guess goes far. A few collinear magnetic orders are tried wherever a moment survives, and the relaxation keeps the starting symmetry unless such an order lowers it. All this is at 0 K, for perfectly ordered crystals, without zero-point energy, spin–orbit coupling, a Hubbard U or long-range dispersion forces. VASP gives the energies, forces and stresses, and our own optimiser moves the atoms and the cell, with the stress corrected for the finite cutoff."}, "values": {"volume_Å3_per_atom": 31.44, "density_g_per_cm3": 5.84, "formation_energy_eV_per_atom": -0.591, "band_gap_eV": 1.77, "least_direct_gap_eV": 1.78, "magnetic_order": "none"}, "structure": {"cell": {"a": 6.448, "b": 11.98, "c": 14.652}, "sites": [["Cs", "8j", 0.243, 0.378, 0], ["Hg", "4a", 0, 0, 0.25], ["Hg", "8g", 0, 0.3468, 0.25], ["S", "16k", 0.2248, 0.1302, 0.144]], "relaxed_in": "PBE", "starting_structure": "a measured one from the Crystallography Open Database", "before_relaxation": {"space_group": "Ibam", "cell": {"a": 6.278, "b": 11.601, "c": 14.431}, "sites": [["Cs", "8j", 0.2418, 0.3788, 0], ["Hg", "4a", 0, 0, 0.25], ["Hg", "8g", 0, 0.3402, 0.25], ["S", "16k", 0.2205, 0.1316, 0.143]]}}, "measured": ["Measured at 293 K: a = 6.278 Å, b = 11.601 Å and c = 14.431 Å (Islam et al., Chemistry of Materials, 2014; COD 4002165). The relaxed volume is 7.7% larger. In the measured cell, the relaxed fractional coordinates put every atom within 0.08 Å of its measured place."], "notes_on_the_results": {"notes": ["Relaxed Cs₂Hg₃S₄: space group Ibam, 18 atoms in the primitive cell, 31.44 Å³ per atom, 5.84 g/cm³", "Neighbours: Cs has 8 S at 3.64 to 3.95 Å [CsS₈ cube]. Hg1 has 4 S at 2.64 Å [HgS₄ tetrahedron]. Hg2 has 2 S at 2.37 Å (167° apart) [2 more S at 3.35 Å]. S has 2 Hg at 2.37 and 2.64 Å (95° apart) and 4 Cs at 3.64 to 3.95 Å. The shortest Hg–Hg distance is 3.67 Å.", "Formation energy: −0.591 eV per atom, from bcc Cs (space group Im-3m), simple cubic Hg (space group Pm-3m, not its usual form) and orthorhombic S₈ (space group Fddd).", "Magnetism: no moments survive from a start with parallel spins.", "Band gap (PBE): 1.77 eV, indirect, from a point near k = (0.22, 0, 0) to Γ. At their nearest, the two edges' k-points lie 0.21 Å⁻¹ apart. The least direct gap is 1.78 eV, at Γ. Here k is in the reciprocal axes of the conventional cell."]}, "run_times": {"this_calculation": ["VASP, PBE single point, 2 runs (18 atoms): 2.2 min (45 k-points) and 2.4 min (12 k-points, spin-polarised, light settings) on 32 vCPUs.", "The learned potential PET-OMat, finite-difference Hessian to precondition DFT's relaxation (18 atoms): 15 s on 4 vCPUs (AMD EPYC).", "VASP, PBE relaxation (18 atoms, 12 k-points, 4 steps): 2.5 min on 32 vCPUs (AMD EPYC).", "VASP, PBE single point with band energies (18 atoms, 24 k-points, bands at 70 k-points): 5.0 min on 32 vCPUs (AMD EPYC).", "Together these used 6.5 vCPU-hours."]}}